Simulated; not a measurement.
{"material": "amorphous Hf₁₈Ti₇Te₇₅ oxide", "nominal_atomic_percent": {"Hf": 6.0, "O": 66.67, "Te": 25.0, "Ti": 2.33}, "how_its_cells_were_made": "The learned potential PET-MAD-S 1.6 cooled 6 melts of about 100 atoms (starting temperature 3000 to 3200 K) at 66 to 71 K/ps, with its pressure corrected to DFT's, to 45% of their starting temperature, and then to 300 K in a few ps. VASP, in r²SCAN+rVV10 without spin, then relaxed each glass's atoms and volume at 0 K. Springs kept the hot anions from pairing. So fast a quench leaves more disorder than a real glass has, and the composition may really crystallise or unmix.", "cell": "Number 6 of 6. One cell's values scatter about the glass's.", "atoms_in_the_cell": {"Hf": 6, "O": 66, "Te": 25, "Ti": 2}, "structure": {"method": "A learned potential's quench, last relaxed in r²SCAN+rVV10 by our DFT code.", "cubic_cell_side_angstrom": 11.496, "positions_angstrom": {"Hf": [[2.2, 0.4, 0.63], [5.18, 5.78, 6.37], [6.72, 6.87, 2.21], [8.4, 3.56, 7.64], [8.66, 6.32, 5.59], [8.78, 6.34, 9.52]], "O": [[10.82, 5.98, 9.61], [1.28, 2.5, 1.02], [2.51, 6.9, 8.51], [7.72, 1.81, 6.68], [4.25, 8.47, 10.04], [8.73, 4.21, 9.85], [4.81, 4.29, 10.94], [1.41, 9.29, 9.34], [0.6, 0.29, 2.03], [8.08, 5.66, 0.94], [8.02, 1.84, 11.22], [3.61, 11.02, 6.05], [2.47, 8.73, 4.03], [6.6, 3.05, 9.1], [6.47, 4.19, 6.95], [6.68, 6.54, 5.44], [10.16, 3.71, 0.7], [6.12, 0.49, 1.35], [6.79, 5.77, 9.95], [6.0, 5.19, 2.87], [10.37, 6.78, 1.49], [10.07, 8.93, 8.05], [4.15, 2.04, 9.4], [2.91, 1.95, 4.73], [4.23, 4.29, 5.27], [2.96, 10.62, 2.24], [8.46, 6.31, 3.46], [0.58, 7.95, 6.83], [10.55, 10.43, 10.18], [1.47, 4.21, 5.82], [10.52, 1.23, 0.07], [11.13, 1.69, 6.15], [5.18, 7.09, 7.94], [7.57, 10.51, 11.09], [9.25, 10.95, 6.72], [3.66, 1.52, 1.49], [5.65, 11.4, 8.44], [5.2, 2.89, 2.76], [9.31, 2.02, 8.76], [7.96, 8.54, 2.12], [0.84, 10.87, 7.07], [9.1, 8.25, 5.63], [10.69, 5.87, 5.26], [8.83, 4.1, 5.65], [6.7, 10.84, 5.74], [8.09, 3.41, 2.58], [5.72, 7.33, 0.47], [10.37, 9.46, 1.14], [2.01, 1.6, 7.45], [5.08, 7.98, 2.93], [6.79, 1.45, 4.05], [3.04, 4.7, 1.35], [1.4, 9.97, 0.32], [7.25, 9.07, 8.09], [3.9, 11.13, 10.99], [4.19, 4.55, 8.07], [2.11, 4.89, 10.36], [8.78, 8.25, 10.1], [3.91, 7.11, 5.45], [11.48, 3.25, 9.79], [10.63, 4.05, 7.39], [1.63, 6.17, 3.15], [1.2, 11.13, 4.49], [2.91, 7.53, 0.77], [8.57, 5.87, 7.65], [1.84, 0.92, 10.19]], "Te": [[1.35, 10.02, 3.0], [10.47, 9.42, 6.27], [0.54, 4.76, 8.84], [10.9, 4.01, 5.44], [0.06, 9.04, 10.92], [7.97, 0.3, 0.82], [9.42, 4.95, 2.12], [4.2, 6.56, 9.43], [8.16, 0.56, 5.4], [3.08, 3.53, 11.3], [4.95, 0.99, 2.8], [2.04, 8.65, 7.71], [6.77, 4.09, 10.82], [1.69, 6.1, 1.35], [4.28, 8.66, 4.5], [0.19, 1.05, 7.82], [11.1, 2.01, 1.68], [2.66, 3.8, 4.4], [5.83, 9.98, 7.28], [3.41, 0.25, 9.28], [8.77, 9.95, 9.22], [5.12, 2.91, 7.82], [4.43, 8.7, 0.45], [6.65, 3.62, 3.81], [9.78, 8.29, 2.49]], "Ti": [[2.23, 0.48, 5.81], [9.73, 2.57, 10.39]]}}, "density": {"method": "The volume that VASP's r²SCAN+rVV10 gave after the learned potential's quench.", "known_error": "It was 4% from the measured density (root mean square) in 45 oxide glasses and dense films.", "g_per_cm3": 5.92}, "thermal_conductivity": {"method": "Calculated by the harmonic theory of Allen and Feldman, in r²SCAN+rVV10 without spin, by our plane-wave PAW DFT code. That relaxed the cell's atoms again at its volume, to 0.003 eV/Å, and found its force constants by perturbation theory, at 500 eV and Γ. They were interpolated to 4×4×4 wavevectors, with the long-ranged forces of the Born charges. A mode's diffusivity sums its couplings to the others by the heat flux, and we gave that sum's delta function a Gaussian's standard deviation of 0.95 meV, which is four spacings of the lower half of the modes. The modes have Bose–Einstein statistics, and the structure is frozen at every temperature. Anharmonicity, the long free paths of sound waves, any electrons' heat and a film's interfaces are left out.", "known_error": "It usually reads low, and it failed its check on films. For about 55 bulk oxide glasses at room temperature, it gave a median 0.8 of the measured value, and 0.65 to 1.1 for eight in ten. About a quarter of those were measured as diffusivities, which we multiplied by our own heat capacities. For 19 oxide and nitride films the median was 0.8 too, but that range was 0.5 to 1.6, and it predicted the changes between one laboratory's films no better than assuming none. In–Zn and In–Ga–Zn oxides read 0.45 to 0.75, and no oxide of Hf or Zr could be checked. Other temperatures are nearly unchecked, and the cold values can be much lower still, as Si₃N₄'s was at 100 K.", "cautions": ["Some of these results are doubtful; see the notes after them."], "at_300_k_w_per_m_k": 0.523, "along_x_y_and_z_at_300_k_w_per_m_k": [0.547, 0.513, 0.509], "by_temperature_w_per_m_k": {"100 K": 0.299, "150 K": 0.386, "200 K": 0.447, "250 K": 0.491, "300 K": 0.523, "400 K": 0.563, "500 K": 0.587, "600 K": 0.601}, "notes_on_the_results": {"cautions": ["In this cell, some interpolated modes away from Γ are imaginary, and are left out."]}}, "dielectric_response": {"method": "Perturbation theory in r²SCAN+rVV10 by our DFT code, on a shifted 2×2×2 mesh, with the ions' part from the harmonic modes at Γ. One soft mode can dominate that part in a cell.", "known_error": "These weren't themselves checked against measurements. In 356 oxide cells both constants were a median 2% above those of a method in VASP, whose static constant erred by about 25% against measured oxides. That one was 1.6 to 1.8 times too high for five of nine films with much La or Zr, and only 0.4 to 0.6 of the four highest measured constants, those of Nb₂O₅, SrTa₂O₆, LaLuO₃ and a bismuth borate.", "electronic_dielectric_constant": 4.47, "static_dielectric_constant": 26.6, "mean_born_charges_e": {"Hf": 5.23, "O": -2.24, "Te": 4.3, "Ti": 4.55}}, "run_times": ["r²SCAN+rVV10 relaxation, perturbation theory with a field and Allen–Feldman sums in our DFT code (99 atoms): 693 s on 16 vCPUs (AMD EPYC)."]}